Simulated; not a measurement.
{"formula": "La8Ru2Zn", "space_group": "C2/m", "property": "orbital make-up of the electronic states", "method": {"name": "r²SCAN, with Löwdin's projections of the states", "program": "our DFT code", "known_error": "In our tests on 61 crystals, our DFT code and VASP agreed within 0.05 eV on a centre and 1 point on a share nine times in ten, but another choice of orbitals often changes a share by 10 to 60% of itself, and typically moves a centre by 0.1 eV, or by 0.3 for an early metal's d and 0.7 for a metal's p."}, "notes": ["Our DFT code projects the states on free atoms' orbitals, made orthogonal by Löwdin's method, and our own script averages over energy, so counts and shares are approximate.", "A shell's centre is the mean energy of the middle 80% of its filled states, over all its element's atoms, and its marks are the means around their 10% and 90% points. Its count includes its share of the bonds, so a formally empty shell has one too.", "In our tests against measurement (in arXiv:1505.05245 and arXiv:2007.11150), r²SCAN put the d states of Zn and Cd 1.6 to 3.2 eV too high.", "Energies are from the Fermi level, and states are counted down to −12 eV, or −17 for La 5d and Zn 3d. A shell may have gaps between its marks, so its centre is a mean and needn't be a level. Weight in a distant band can pull a mark far out, and the centre too.", "Densities of states are of both spins, and are converged to about 5%, except beside narrow peaks and in dips. Those at the Fermi level are averaged over about 0.1 eV, so beside a steep edge they take in its tail.", "The rest of the states lies in shells that aren't named, such as most elements' outer s, or in no orbital, as between the atoms. Most metals' empty p shells aren't projected on, so their neighbours' counts and shares take in part of that weight.", "The d shell of La is wide enough to take in part of the neighbours' states, so its weight in the filled states and at the Fermi level can be too high.", "The f shell of La is empty in the free atom, so its count is mixed in from other states, and its weight in the filled states and at the Fermi level depends much on the projection."], "caution": "The crystal's structure or ground state is in some doubt; see the notes after the results.", "structure": {"cell": {"a": 12.793, "b": 8.731, "c": 7.009, "beta": 109.47}, "sites": [["La", "4i", 0.1187, 0, 0.7035], ["La", "4i", 0.3299, 0, 0.197], ["La", "8j", 0.1184, 0.2982, 0.2826], ["Ru", "4i", 0.1678, 0, 0.3432], ["Zn", "2a", 0, 0, 0]], "relaxed_in": "r²SCAN", "starting_structure": "a calculated one from the Alexandria database"}, "values": {"filled_shells": {"La 5d": {"electrons_per_atom": 2.2, "centre_eV": -1.33, "lower_mark_eV": -2.9, "upper_mark_eV": -0.2}, "La 4f": {"electrons_per_atom": 0.1, "centre_eV": -1.57, "lower_mark_eV": -2.9, "upper_mark_eV": -0.2}, "Ru 4d": {"electrons_per_atom": 7.3, "centre_eV": -2.49, "lower_mark_eV": -2.9, "upper_mark_eV": -1.5}, "Zn 3d": {"electrons_per_atom": 9.9, "centre_eV": -7.46, "lower_mark_eV": -7.5, "upper_mark_eV": -7.4}}, "states_at_the_fermi_level_per_eV_per_atom": 0.97, "mean_states_per_eV_per_atom_in_ranges_from_the_fermi_level": {"−1.5 to 0 eV": 0.99, "−0.3 to 0 eV": 0.99, "0 to 0.3 eV": 0.96, "0 to 1.5 eV": 1.45}, "shares_at_the_fermi_level_percent": {"La 5d": 74, "La 4f": 6, "Ru 4d": 5, "the rest": 14}, "states_at_the_fermi_level_per_eV_per_atom_of_its_element": {"La 5d": 1.0, "La 4f": 0.084, "Ru 4d": 0.27, "Zn 3d": 0.015}}, "ground_state": {"method": "r²SCAN", "program": "our DFT code", "energy_above_hull_meV_per_atom": 92, "magnetic_order": "ferromagnetic", "kind_of_order_is_decided_in_this_method": false}, "notes_on_the_results": {"notes": ["Within 1.5 eV of the Fermi level the density of states, per eV and atom and averaged over about 0.1 eV, is highest (2.05) at +1.45 eV. Within 1.5 eV of the Fermi level it is lowest (0.62) at −1.40 eV.", "The remaining notes are on the crystal's structure and ground state.", "The magnetic order is undecided, since the lowest states are too close to rank with confidence. DFT often gives a metal weak moments that the real one lacks, so this one's may not be real."]}, "run_times": {"this_property": ["Our DFT code, r²SCAN single point with density of states (11 atoms, 150 k-points, 10×10×10 k-mesh for the density of states, spin-polarised): 4.8 min on 16 vCPUs (Intel Xeon)."]}}